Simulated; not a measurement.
{"formula": "NaLiCdBr4", "space_group": "Imma", "property": "electric field gradients and quadrupole couplings", "method": {"name": "r²SCAN+rVV10", "program": "dft", "known_error": "In our tests on 74 crystals, 83 quadrupole couplings of various elements lay typically 10% from the measured ones, and within 25% four times in five, though small ones can be far off."}, "notes": ["The gradients are for atoms at rest. Vzz is the tensor's principal value of largest size. A coupling is the size of eQVzz/h, for the isotope's tabulated quadrupole moment Q (Stone, IAEA, INDC(NDS)-0833, 2021). A site's number counts its element's sites in the structure's order.", "The remaining notes are on the crystal's structure and ground state.", "The gap of a halide in r²SCAN+rVV10 is typically 25 to 35% too narrow, by our tests."], "caution": "Some of these results are doubtful; see the notes after them.", "values": {"sites": {"Na": {"Vzz_1e21_V_per_m2": 0.21, "asymmetry": 0.91, "isotope": "23Na", "quadrupole_coupling_size_MHz": 0.521, "highest_NQR_line_MHz": 0.294}, "Li": {"Vzz_1e21_V_per_m2": 0.022, "asymmetry": 0.79, "isotope": "7Li", "quadrupole_coupling_size_MHz": 0.021, "highest_NQR_line_MHz": 0.011}, "Cd": {"Vzz_1e21_V_per_m2": -4.85, "asymmetry": 0.12}, "Br1": {"Vzz_1e21_V_per_m2": 16.8, "asymmetry": 0.43, "Vzz_axis": "towards a neighbouring Cd", "isotope": "79Br", "quadrupole_coupling_size_MHz": 125, "highest_NQR_line_MHz": 64.7}, "Br2": {"Vzz_1e21_V_per_m2": -13.7, "asymmetry": 0.1, "Vzz_axis": "at 67° to its shortest bond (to Li)", "isotope": "79Br", "quadrupole_coupling_size_MHz": 103, "highest_NQR_line_MHz": 51.3}}}, "structure": {"cell": {"a": 8.073, "b": 8.211, "c": 11.433}, "sites": [["Na", "4c", 0.25, 0.25, 0.25], ["Li", "4e", 0, 0.25, 0.6402], ["Cd", "4a", 0, 0, 0], ["Br", "8h", 0, 0.0029, 0.2382], ["Br", "8i", 0.2413, 0.25, 0.9965]], "relaxed_in": "r²SCAN+rVV10", "starting_structure": "a calculated one from the Alexandria database"}, "ground_state": {"method": "r²SCAN+rVV10", "program": "dft", "energy_above_hull_meV_per_atom": 22, "magnetic_order": "none"}, "notes_on_the_results": {"notes": ["By Löwdin's projections, Br1's p orbital along the axis of Vzz holds 1.84 electrons, and the two across it 1.94 each on average; Br2's p orbital along the axis of Vzz holds 1.94 electrons, and the two across it 1.87 each on average. These counts move charge from anions to cations, so they compare only between sites with like neighbours, and to about 0.03 electron. In our tests an imbalance of under 0.2 electron followed the gradient poorly.", "Where the asymmetry is near 1, Vzz's sign and axis say little."]}, "run_times": {"this_property": ["r²SCAN+rVV10 single point with electric field gradients (14 atoms, 5×5×5 k-mesh): 8 s on 16 vCPUs (Intel Xeon).", "r²SCAN+rVV10 single point (14 atoms, 5×5×5 k-mesh): 13 s on 16 vCPUs (Intel Xeon).", "Together these used 5.6 vCPU-minutes."]}}